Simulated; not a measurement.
{"formula": "Sr2AlGeP", "space_group": "P2_1/m", "property": "large polarons", "method": {"name": "r²SCAN+rVV10, by Fröhlich's model and Feynman's solution of it, from the band masses, the Born charges and the vibrations at Γ, with the response to a field in r²SCAN", "program": "dft", "known_error": "In our tests on six simple semiconductors and halides, the electrons' coupling lay within 20% of the value that follows from measurements in five (listed by Devreese, arXiv:cond-mat/0004497) and was half of it in CuCl (whose measured phonon we took from memory), and holes, edges of d or f bands and compounds of Pb, Bi or Po weren't tested."}, "notes": ["Masses are in electron masses, at the polar phonons' energy from each band edge, and α is the Fröhlich coupling. The model leaves out short-range forces, which can trap a carrier whatever its α.", "Here k is in the reciprocal vectors of the cell that is given."], "caution": "Some of these results are doubtful; see the notes after them.", "values": {"electron_frohlich_coupling": 0.628, "electron_polaron_binding_meV": 15, "electron_polaron_mass_m_e": 0.47, "hole_frohlich_coupling": 0.558, "hole_polaron_binding_meV": 13, "hole_polaron_mass_m_e": 0.27, "mean_longitudinal_polar_phonon_meV": 24}, "structure": {"cell": {"a": 7.521, "b": 4.246, "c": 9.296, "beta": 107.16}, "sites": [["Sr", "2e", 0.176, 0.25, 0.4004], ["Sr", "2e", 0.2295, 0.25, 0.9625], ["Al", "2e", 0.5078, 0.25, 0.7311], ["Ge", "2e", 0.6812, 0.25, 0.3031], ["P", "2e", 0.8235, 0.25, 0.8238]], "relaxed_in": "r²SCAN+rVV10", "starting_structure": "a calculated one from the Alexandria database"}, "ground_state": {"method": "r²SCAN+rVV10", "program": "dft", "energy_above_hull_meV_per_atom": 47, "magnetic_order": "none"}, "notes_on_the_results": {"notes": ["ε∞ is 11.83 and ε₀ is 19.6, and 1/ε∞ − 1/ε₀, as a mean over directions, is 0.0347. The longitudinal polar modes that screen most lie between 13 and 40 meV. One mean stands for them only roughly.", "Electrons, at a point near k = (0.32, 0.46, −0.22): the conductivity mass is 0.41, and α uses ⟨√m⟩² = 0.50. Summed over the polar modes, α is 0.63, and with a mean phonon of 24 meV the length √(ħ/2mω) is 17.8 Å. The polaron is bound by 15.1 meV, and its mass is 0.47. With the band's anisotropy, the coupling is taken to add to the polaron's mass as α = 0.74 would in a round band. By direction and band, the masses run from about 0.21 to 1.7 or more, so one mass stands for them only roughly.", "Holes, at Γ: the conductivity mass is 0.23, and α uses ⟨√m⟩² = 0.36. Summed over the polar modes, α is 0.56, and with a mean phonon of 23 meV the length √(ħ/2mω) is 21.3 Å. The polaron is bound by 13.2 meV, and its mass is 0.27. With the band's anisotropy, the coupling is taken to add to the polaron's mass as α = 0.76 would in a round band. By direction and band, the masses run from about 0.089 to 1.6 or more, so one mass stands for them only roughly.", "With so narrow a calculated gap, ε∞ and a light band's mass can be far off, and the polarons' values with them.", "The remaining notes are on the crystal's structure and ground state.", "In r²SCAN+rVV10, a gap as narrow as this crystal's is often half the real one, or less."]}, "run_times": {"this_property": ["r²SCAN+rVV10 finite-difference Γ-point phonons with their ground state (10 atoms, 84 k-points): 2.0 min on 16 vCPUs (Intel Xeon).", "r²SCAN DFPT permittivity and Born charges with their ground state (10 atoms, 84 k-points, 360-point k-mesh for the density and further k-points of its own for the field's response): 1.8 min on 16 vCPUs (AMD EPYC).", "r²SCAN+rVV10 single point with band energies, 2 runs (10 atoms, 84 k-points): 7 s (bands at 105 k-points) and 26 s (bands at 393 k-points) on 16 vCPUs (Intel Xeon).", "r²SCAN+rVV10 single point with band energies (10 atoms, 84 k-points, bands at 1 k-point): 8 s on 4 vCPUs (AMD EPYC).", "Together these used 70 vCPU-minutes."]}}